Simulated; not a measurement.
{"formula": "KCu2NbSe4", "space_group": "Ama2", "property": "point defect", "of": {"defect": "Mg on Cu's site", "site": ["Cu", "4a", 0, 0, 0.2634]}, "method": {"name": "r²SCAN+rVV10 supercell at one k-point, searched from several starting structures in PBEsol, corrected for its size, and set against HSE06's band edges", "program": "VASP 6.6.1, with our DFT code for the band edges and the permittivity, our DFT code for the search for higher spins, and pydefect 0.10.1 for the correction"}, "notes": ["Charges from +1 to −1 were calculated, in a supercell of 48 atoms whose images lie 9.5 Å apart. There, at one mean-value k-point, away from Γ, VASP relaxed twelve defect structures with PBEsol, and then, with r²SCAN+rVV10, the best at each charge that the defect held. A relaxation stops, often at its first step in the second functional, once it is predicted to gain under 4 meV more in the first or 8 meV in the second, and that gain is counted. One that runs out of steps may have up to 50 meV left. The size correction (after Kumagai and Oba) uses a static permittivity of 8.4 to 14.1 by axis. Of two sites it is on the one that is lowest at a charge of +1, by 0.10 eV in PBEsol. Its other charges were started only there, and on another site its levels may differ.", "The remaining notes are on the crystal's structure and ground state.", "r²SCAN+rVV10 puts Cu's and Ag's filled d levels too high, so such a compound's gap is typically 0.6 to 1.1 eV too narrow, and can close."], "caution": "Some of these results are doubtful; see the notes after them.", "values": {"host_band_gap_eV": 2.21, "stable_charges": [1, 0, -1], "transition_levels": [{"charges": "+1/0", "above_valence_band_eV": 1.41, "below_conduction_band_eV": 0.8, "kind": "electron localised at the defect"}, {"charges": "0/-1", "above_valence_band_eV": null, "below_conduction_band_eV": null}], "formation_energy_with_fermi_level_at_valence_band_top_eV": {"+1": 0.32, "0": 1.74, "-1": 3.68}, "formation_energy_with_fermi_level_in_mid_gap_eV": 1.43, "growth_for_these_energies": {"favours_the_defect": "most", "chemical_potentials_from_elements_at_0_K_eV": {"Mg": -2.21, "Cu": 0.0}, "in_equilibrium_with": ["elemental Cu", "solid K₃Cu₃Nb₂Se₈ from the Materials Project", "solid MgSe from the Materials Project", "solid KNb₂Se₄ (structure by analogy)"]}, "unpaired_electrons": {"+1": 0, "0": 1, "-1": null}, "capture_of_a_carrier": {"charge_before": 0, "captures": "hole", "zero_phonon_line_eV": 1.41, "relaxation_energy_eV": 0.15, "mean_phonon_energy_meV": null, "huang_rhys_factor": null, "classical_barrier_to_nonradiative_capture_eV": null, "emission_peak_if_radiative_eV": 1.26, "emission_width_at_300_K_eV": 0.21}}, "structure": {"cell": {"a": 7.62, "b": 18.814, "c": 5.639}, "sites": [["K", "4b", 0.25, 0.1822, 0], ["Cu", "4a", 0, 0, 0.2634], ["Cu", "4b", 0.25, 0.3929, 0.2453], ["Nb", "4b", 0.25, 0.3895, 0.7454], ["Se", "4b", 0.25, 0.2868, 0.4904], ["Se", "4b", 0.25, 0.4972, 0.4972], ["Se", "8c", 0.0089, 0.1076, 0.4964]], "relaxed_in": "r²SCAN+rVV10", "starting_structure": "a measured one from the Crystallography Open Database"}, "ground_state": {"method": "r²SCAN+rVV10", "program": "our DFT code", "energy_above_hull_meV_per_atom": 0, "magnetic_order": "none"}, "notes_on_the_results": {"notes": ["Aligned by the mean electrostatic potential, HSE06's valence-band top lies 0.42 eV below r²SCAN+rVV10's, and its conduction-band bottom 0.21 eV above r²SCAN+rVV10's, whose gap is 1.59 eV with the supercell's settings. Unless it is said below, a deep level stays put while those edges move, so its depth changes by that edge's shift.", "At the level (+1/0) the electron is localised on and around one Nb (one with 4 Se neighbours). Its energy is taken from the orbital that it fills, in the distorted cell with that orbital empty, since r²SCAN would spread it out, and moves with the conduction-band bottom from r²SCAN to HSE06. The level (0/−1) isn't settled, since if the localised electron comes out too deep, it comes out too near the conduction band. The crossing (+1/−1) doesn't depend on that, and lies 1.68 eV above the valence-band top.", "At a charge of +1, it has 4 Se at 2.55 to 2.62 Å and 2 Nb at 3.10 Å, where Cu had 4 Se at 2.42 Å and 2 Nb at 2.82 Å, and lies 0.3 Å off the site. At a charge of −1, with two unpaired electrons and 83% of the atoms' spin on two Nb, it has 4 Se at 2.54 to 2.59 Å and 2 Nb at 3.09 Å, where Cu had 4 Se at 2.42 Å and 2 Nb at 2.82 Å. At a charge of 0 the defect has the localised electron. 41% of its orbital is on one Nb, with 27% on another Nb, 6.2 Å away. The first Nb's 4 bonds to Se, of 2.38 to 2.48 Å, lengthen by 0.02 Å. Farther out, one K at 4.63 Å moves most, by 0.12 Å.", "Where a closed shell's last filled and first empty orbitals lay close in energy and were at least partly localised, our DFT code relaxed it in r²SCAN+rVV10 both without spin and as a triplet. For the charge of −1, where they lay 0.27 eV apart, the triplet was then relaxed in VASP too, and there it lies 0.14 eV lower than the closed shell, and so takes its place. So the spin at −1 is unsure in r²SCAN+rVV10. No state with opposed spins and no net moment was sought.", "At a charge of 0 the defect can capture a hole from the valence-band top, which frees 1.41 eV. The atoms then move, by 1.9 amu^½ Å in mass-weighted distance, and give 0.15 eV to phonons, so the emission peaks at 1.26 eV. Of that relaxation, 0.09 eV is the correction for the cell's size, mostly for the ions' polarisation beyond it. The motion and its forces are only those within the cell. They relax too little within the cell for the phonons' energy to be told from noise, but by a classical estimate the band is 0.21 eV wide at half its height at 300 K. As it came, that energy is 23 meV, for a Huang–Rhys factor of 6.6, which is only for information. The two states' parabolas cross 2.6 eV up, which is the classical barrier to capture without light. Any error in HSE06's gap passes into these energies. With so little relaxation the barrier can't be told from noise either. In our tests in GaN, this method's emission peaks were 0.15 to 0.9 eV too low.", "These numbers aren't settled, and are only for information. Counted from the valence-band top, the runs put the level (0/−1) at 1.95 eV.", "The charge 0 is stable by only 0.27 eV, which is within this method's error, so it may not be stable at all. Each charge's spin was chosen at a k-point that splits degenerate levels, and in PBEsol unless another came close there or a triplet was run as above, so a higher one may be the true one. Only the nearest neighbours are listed, so longer bonds may be left out."], "on_the_method": {"known_error": "Twenty donors' levels were 0.15 eV from measured ones on average, but the seven deeper than 0.1 eV were 0.4 off and the worst 1.4; formation energies were 0.5 eV off for Schottky and Frenkel pairs, nearly all in halides, and a like calculation of neutral oxygen vacancies was 0.8 eV off."}}, "run_times": {"this_property": ["Our DFT code, r²SCAN single point, 2 runs (16 atoms): 21 s (24 k-points) and 43 s (120 k-points) on 4 vCPUs (AMD EPYC).", "Our DFT code, r²SCAN single point with band energies (16 atoms, 24 k-points, bands at 50 k-points): 20 s on 16 vCPUs (AMD EPYC).", "Our DFT code, r²SCAN single point with band energies (16 atoms, 24 k-points, bands at 18 k-points): 38 s on 4 vCPUs (AMD EPYC).", "Our DFT code, HSE06 single point with band energies (16 atoms, 36 k-points, bands at 3 k-points): 4.2 min on 16 vCPUs (AMD EPYC).", "Our DFT code, r²SCAN single point with band energies (16 atoms, 48 k-points, bands at 4 k-points): 33 s on 4 vCPUs (Intel Xeon).", "Our DFT code, r²SCAN DFPT Γ-point phonons, permittivity and Born charges with their ground state (16 atoms, 48 k-points, further k-points of its own for the field's response): 1.9 min on 16 vCPUs (AMD EPYC).", "Our DFT code, r²SCAN DFPT Γ-point phonons with their ground state (16 atoms, 162 k-points): 2.4 min on 16 vCPUs (AMD EPYC).", "pydefect, finite-size charge corrections, 20 runs: 2 to 6 s each on 4 vCPUs (AMD EPYC), summing to 67 s.", "Our DFT code, r²SCAN+rVV10 relaxation of a supercell's atoms, to compare its spins, 2 runs (48 atoms, 1 k-point): 2.6 min (3 steps) and 6.8 min (spin-polarised, 5 steps) on 4 vCPUs (Intel Xeon).", "Its runs, timed or not, include those on the perfect crystal, and any on an element, but not those behind its hull of competing phases."]}}